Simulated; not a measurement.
{"formula": "YScRuPd", "space_group": "F-43m", "property": "optical response and colour of a metal", "method": {"name": "r²SCAN", "program": "dft", "known_error": "In our tests on 21 metals, its reflectance near 633 nm missed the measured one by 4 percentage points in the median, but by 19 to 28 in copper, TiN and AuAl₂, and in an earlier test by 38 in VN."}, "notes": ["The spectrum is that of independent particles, without local fields or spin–orbit coupling. The free electrons' damping isn't calculated, but taken as 0.1 eV. The transitions between bands are smeared by 0.1 eV, and their lifetimes, which would smooth peaks and dips, are left out.", "A reflectance is a flat surface's at normal incidence, and the colour is that of its mirror reflection in daylight. They and ε are means over polarisations. The film is free-standing and has that mean ε, and the sunlight is AM1.5G. The sphere is far smaller than the wavelength, and a value for a range is a mean over photon energy.", "The lowest plasmon is taken as the first energy at which ε₁ rises through zero with an ε₂ under 2, or under 5 if that zero is sharp. The strongest peak of energy loss can lie far higher. Over 8 eV ε₁ often grazes zero, so the plasmon can be many eV wide, and another zero could have counted. Its energy hasn't been tested against measurement."], "values": {"unscreened_plasma_energy_of_free_electrons_eV": 4.19, "lowest_plasmon_eV": 11.82, "interband_onset_eV": null, "reflectance_percent": {"450 nm": 42, "550 nm": 44, "633 nm": 59, "650 nm": 61}, "permittivity_at_633_nm": {"ε1": -6.4, "ε2": 12}, "interband_ε2": {"0.5 eV": 89, "0.75 eV": 54, "1 eV": 40, "1.25 eV": 26, "1.5 eV": 19, "2 eV": 11, "3 eV": 9.4, "5 eV": 8.2}, "plasmonic_quality_−ε1/ε2_at_633_nm": 0.56, "colour_CIELAB": {"L*": 75, "a*": 6, "b*": 6, "C*": 8}, "sunlight_absorbed_by_an_opaque_piece_percent": 39, "daylight_through_a_10_nm_film_percent": 37, "absorption_of_a_small_sphere_in_water_um2_per_um3": {"400 to 700 nm": 22, "700 to 1350 nm": 5.3}, "mean_interband_ε2_from_800_to_2500_nm": 41}, "structure": {"cell": {"a": 6.681}, "sites": [["Y", "4a", 0, 0, 0], ["Sc", "4b", 0.5, 0.5, 0.5], ["Ru", "4c", 0.25, 0.25, 0.25], ["Pd", "4d", 0.75, 0.75, 0.75]], "relaxed_in": "r²SCAN", "starting_structure": "a calculated one from the Alexandria database"}, "ground_state": {"method": "r²SCAN", "program": "dft", "energy_above_hull_meV_per_atom": 83, "magnetic_order": "none"}, "notes_on_the_results": {"notes": ["The mean ε₁ first rises through zero at 2.69 eV, but with an ε₂ of 10 that is too damped to count as a plasmon. The lowest zero that is sharp, or has little loss, is the plasmon at 11.82 eV.", "Up to 8 eV, the mean ε₂ of the transitions between bands has local peaks of 13 at 4.2 eV and 9.2 at 6.0 eV. It is already over 1 at 0.3 eV, the lowest energy that is looked at, so no onset is given. A clear window, in which it stays under 1 just above the plasmon, is looked for only where the plasmon lies under 5 eV.", "The absorption of a small sphere of it in water has no strong, clear peak between 0.5 and 5 eV, but rises to 66 μm² per μm³ by 5 eV. The sphere's plasmon needs ε₁ near −3.5 and a small ε₂."]}, "run_times": {"this_property": ["r²SCAN single point with independent-particle optics (4 atoms, 9×9×9 k-mesh, 73 bands, k·p interpolation between the k-points): 15 s on 4 vCPUs (AMD EPYC)."]}}